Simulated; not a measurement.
{"formula": "ZnSb", "space_group": "Pbca", "property": "electric field gradients and quadrupole couplings", "method": {"name": "r²SCAN", "program": "dft", "known_error": "In our tests on 74 crystals, 83 quadrupole couplings of various elements lay typically 10% from the measured ones, and within 25% four times in five, though small ones can be far off."}, "notes": ["The gradients are for atoms at rest. Vzz is the tensor's principal value of largest size. A coupling is the size of eQVzz/h, for the isotope's tabulated quadrupole moment Q (Stone, IAEA, INDC(NDS)-0833, 2021).", "Spin–orbit coupling is left out, which can move the gradients at and beside Sb. In our tests it moved some heavy elements' by next to nothing, and Bi's in Bi₂Se₃ by over half."], "caution": "Some of these results are doubtful; see the notes after them.", "values": {"sites": {"Zn": {"Vzz_1e21_V_per_m2": 4.3, "asymmetry": 0.94, "isotope": "67Zn", "quadrupole_coupling_size_MHz": 12.7, "highest_NQR_line_MHz": 3.39}, "Sb": {"Vzz_1e21_V_per_m2": 20.2, "asymmetry": 0.56, "Vzz_axis": "towards a neighbouring Sb", "isotope": "121Sb", "quadrupole_coupling_size_MHz": 265, "highest_NQR_line_MHz": 75.5}}}, "structure": {"cell": {"a": 6.218, "b": 7.732, "c": 8.136}, "sites": [["Zn", "8c", 0.0366, 0.1041, 0.1267], ["Sb", "8c", 0.1416, 0.5832, 0.8913]], "relaxed_in": "r²SCAN", "starting_structure": "a measured one from the Crystallography Open Database"}, "ground_state": {"method": "r²SCAN", "program": "dft", "energy_above_hull_meV_per_atom": 1, "magnetic_order": "none"}, "notes_on_the_results": {"notes": ["By Löwdin's projections, Sb's p orbital along the axis of Vzz holds 1.07 electrons, and the two across it 1.48 each on average. These counts move charge from anions to cations, so they compare only between sites with like neighbours, and to about 0.03 electron. In our tests such counts followed large changes of a gradient, but not always those of about 10%.", "Where the asymmetry is near 1, Vzz's sign and axis say little.", "The remaining notes are on the crystal's structure and ground state.", "In r²SCAN, a gap as narrow as this crystal's is often half the real one, or less."]}, "run_times": {"this_property": ["r²SCAN single point with electric field gradients (16 atoms, 96 k-points): 24 s on 4 vCPUs (AMD EPYC).", "r²SCAN single point (16 atoms, 96 k-points): 41 s on 4 vCPUs (Intel Xeon).", "Together these used 4.3 vCPU-minutes."]}}